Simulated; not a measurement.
{"formula": "Mn2FeInN", "space_group": "P4/mmm", "property": "relaxed structure and formation energy", "method": {"name": "r²SCAN", "program": "dft", "known_error": "On magnetic metals in our tests, it missed measured formation enthalpies by 0.08 eV per atom and volumes by 2% on average. Its competing phases and elements may have used any of our builds. Put on one zero, their energies agreed within 0.13 meV per atom in nine of ten, but about one magnetic run in fifty ended in another state."}, "notes": ["A learned potential took the relaxation's first steps, and DFT finished it. No distortion of lower symmetry was looked for, except any that an order of spins or orbitals brings, so the crystal may be unstable against one.", "The hull is built from a list of measured and predicted phases of these elements, in the same method. Most of those were relaxed by a learned potential and then loosely by DFT, which in a few left the potential's cell as it was.", "In our tests the cohesive energies of 22 transition metals missed by 0.4 eV per atom on average, and a compound carries its elements' errors in proportion.", "The states at the Fermi level are averaged over about 0.1 eV.", "Our list of phases has no other structure of this formula, so none was compared.", "r²SCAN can give a metal moments that are too large, or that the real one lacks, and can choose the wrong order.", "r²SCAN's large moments on Mn made several metals' volumes over 5% too large in our tests.", "r²SCAN puts the magnetic metals Cr, Fe and Co too low in energy beside many of their compounds, so this crystal's energy above the hull may be too high."], "caution": "Some of these results are doubtful; see the notes after them.", "values": {"formation_energy_eV_per_atom": -0.238, "energy_above_hull_meV_per_atom": 71, "cohesive_energy_eV_per_atom": 3.9, "band_gap_eV": 0.0, "states_at_fermi_level_per_eV_per_atom": 0.33, "unenhanced_sommerfeld_coefficient_mJ_per_K2_per_mol_of_atoms": 0.78, "density_g_per_cm3": 7.51, "volume_Å3_per_atom": 13.02, "magnetic_order": "antiferromagnetic", "kind_of_order_is_decided_in_this_method": true, "net_moment_μB_per_formula_unit": 0.0, "dimensions_of_bonding": 3, "is_polar": false, "nearest_neighbours_Å": {"Fe–N": 1.98, "Mn–N": 2.02, "Mn–In": 2.84}, "neighbours": {"Mn": "2 N at 2.02 Å (180° apart), 4 Fe at 2.84 Å, 4 In at 2.84 Å and 4 Mn at 2.86 Å", "Fe": "2 N at 1.98 Å (180° apart), 8 Mn at 2.84 Å and 4 In at 2.86 Å", "In": "8 Mn at 2.84 Å and 4 Fe at 2.86 Å [cuboctahedron]", "N": "2 Fe at 1.98 Å and 4 Mn at 2.02 Å [NFe₂Mn₄ octahedron]"}, "shortest_distances_of_other_pairs_Å": {"Fe–Fe": 3.97, "In–In": 3.97}, "lowest_mixture_of_other_formulas": [{"formula": "Mn3N2", "space_group": "I4/mmm", "share_of_atoms": 0.4, "formation_energy_eV_per_atom": -0.585, "structure_is_from": "the Materials Project"}, {"formula": "MnIn4", "space_group": "Im-3m", "share_of_atoms": 0.2, "formation_energy_eV_per_atom": -0.039, "structure_is_by_analogy": true}, {"formula": "Mn3InN", "space_group": "Pm-3m", "share_of_atoms": 0.2, "formation_energy_eV_per_atom": -0.336, "structure_is_by_analogy": true}, {"formula": "Fe", "share_of_atoms": 0.2}], "energy_above_that_mixture_meV_per_atom": 71}, "structure": {"cell": {"a": 4.049, "c": 3.97}, "sites": [["Mn", "2e", 0, 0.5, 0.5], ["Fe", "1a", 0, 0, 0], ["In", "1c", 0.5, 0.5, 0], ["N", "1b", 0, 0, 0.5]], "relaxed_in": "r²SCAN", "before_relaxation": {"source": "a calculated one from the Alexandria database", "space_group": "P4/mmm", "cell": {"a": 3.866, "c": 3.953}, "sites": [["Mn", "2e", 0, 0.5, 0.5], ["Fe", "1a", 0, 0, 0], ["In", "1c", 0.5, 0.5, 0], ["N", "1b", 0, 0, 0.5]]}}, "notes_on_the_results": {"notes": ["The formation energy is relative to antiferromagnetic δ-Mn (lower in r²SCAN than its usual form), ferromagnetic bcc Fe, tetragonal In and N₂ molecules.", "In its magnetic order, a distortion strains the crystal by up to 2.7%, which is averaged out in the structure that is given."]}, "run_times": {"relaxation_and_ground_state": ["The learned potential PET-OMat, first guess at the structure, which DFT may not use (5 atoms): 8 s on 4 vCPUs (AMD EPYC).", "r²SCAN single point, 26 runs (spin-polarised): from 11 s (5 atoms, 128 k-points) to 38 s (10 atoms, 216 k-points, light settings) on 4 vCPUs (Intel Xeon), summing to 8.1 min.", "r²SCAN single point, 3 runs (10 atoms, spin-polarised): from 6 s (288 k-points, light settings) to 14 s (9×9×9 k-mesh) on 16 vCPUs (AMD EPYC), summing to 27 s.", "r²SCAN relaxation, 2 runs (5 atoms, spin-polarised, 7 steps): 28 s (600 k-points) and 29 s (588 k-points) on 4 vCPUs (Intel Xeon).", "r²SCAN relaxation, 3 runs (spin-polarised): from 9 s (5 atoms, 1,296 k-points, 5 steps) to 15 s (10 atoms, 9×9×9 k-mesh, 4 steps) on 16 vCPUs, summing to 34 s.", "r²SCAN single point with band energies (10 atoms, 9×9×9 k-mesh, bands at 418 k-points, spin-polarised): 24 s on 16 vCPUs (AMD EPYC).", "Together these used 59 vCPU-minutes."]}}